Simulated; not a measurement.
{"formula": "Ge3SiO8", "space_group": "P3_221", "property": "surface energy and band edges", "of": {"face": "(0 0 0 1)", "termination": "O, with Ge (out of Ge2Si) at 0.51 Å, O (out of 3 O) at 1.04 Å, 2 O (out of 3 O) at 1.75 Å, O at 1.87 Å, Ge2Si (out of Ge3Si) at 2.32 Å and 3 O at 2.86 Å beneath it as cut"}, "method": {"name": "r²SCAN on a slab", "program": "dft"}, "notes": ["The cut isn't flat, but goes round some atoms.", "The cut breaks 9.3 Ge–O (1.74 to 1.75 Å) bonds per nm², for the two new faces together.", "The slab is bare and stoichiometric. A learned potential (PET-OMat) chose its cut and starting positions, from which r²SCAN relaxed it, with its middle held.", "The remaining notes are on the crystal's structure and ground state.", "The gap in r²SCAN is typically 20 to 30% too narrow, by our tests."], "caution": "Some of these results are doubtful; see the notes after them.", "values": {"surface_energy_J_per_m2": null, "ionisation_energy_eV": null, "electron_affinity_eV": null}, "structure": {"cell": {"a": 9.944, "c": 5.6}, "sites": [["Ge", "3a", 0.2703, 0, "2/3"], ["Ge", "6c", 0.2274, 0.73, 0.0142], ["Si", "3a", 0.7774, 0, "2/3"], ["O", "6c", 0.0523, 0.7101, 0.109], ["O", "6c", 0.0579, 0.1987, 0.0944], ["O", "6c", 0.1476, 0.4494, 0.4339], ["O", "6c", 0.1943, 0.5485, 0.9233]], "relaxed_in": "r²SCAN", "starting_structure": "an ordered model of a disordered alloy, made by putting other elements into a structure from the Materials Project or the Crystallography Open Database and relaxing it with the learned potential PET-OMat", "slab": {"atoms": 72, "thickness_A": 11.2, "surface_cell": {"a": 9.94, "b": 9.94, "gamma": 120.0}}}, "ground_state": {"method": "r²SCAN", "program": "dft", "energy_above_hull_meV_per_atom": 51, "magnetic_order": "none"}, "notes_on_the_results": {"notes": ["More than 3.5 Å below the face, neighbouring atoms move 1.0 Å against each other as the slab relaxes, so it may no longer be a piece of this crystal. So its figures are unreliable, and none is given as a value."], "on_the_method": {"known_error": "None applies, since it gives no value."}}, "run_times": {"this_property": ["The learned potential PET-OMat, first guess at the structure, which DFT may not use (36 atoms): 11 s on 4 vCPUs (AMD EPYC).", "The learned potential PET-OMat, screening and relaxations of candidate slabs, 4 runs: from 2.5 min (at most 128 atoms, 1 face) to 14 min (at most 200 atoms, 5 faces) on 16 vCPUs, summing to 28 min.", "r²SCAN single point, 7 runs: from 24 s (108 atoms, 2 k-points, cell with vacuum) to 13 min (180 atoms, 24 k-points, cell with vacuum) on 16 vCPUs (AMD EPYC), summing to 24 min.", "r²SCAN single point, 5 runs: from 20 s (36 atoms, 36 k-points) to 2.8 min (36 atoms, 72 k-points) on 4 vCPUs, summing to 7.1 min.", "r²SCAN relaxation in a fixed cell, 4 runs (cell with vacuum): from 38 s (72 atoms, 4 k-points, 6 steps) to 2.8 min (180 atoms, 4 k-points, 8 steps) on 16 vCPUs (AMD EPYC), summing to 6.5 min.", "r²SCAN single point with band energies (180 atoms, 9 k-points, bands at 10 k-points, cell with vacuum): 5.8 min on 16 vCPUs (AMD EPYC).", "r²SCAN single point with band energies, 2 runs (36 atoms, bands at 1 k-point): 16 s (16 k-points) and 19 s (18 k-points) on 4 vCPUs (AMD EPYC).", "HSE06 single point with band energies (36 atoms, 16 k-points, bands at 1 k-point): 60 s on 16 vCPUs (AMD EPYC).", "HSE06 single point (108 atoms, 2 k-points, cell with vacuum): 69 min on 16 vCPUs (AMD EPYC).", "Together these used 36 vCPU-hours.", "These runs were for 4 cuts of its faces together."]}}